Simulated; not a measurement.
{"formula": "CaAs", "space_group": "P-62m", "property": "surface energy and work function", "of": {"face": "(0 0 0 1)", "terminations": ["As, with 3 Ca at 1.25 Å beneath it as cut", "2 As, with 3 Ca at 1.28 Å beneath it as cut"]}, "method": {"name": "r²SCAN+rVV10 on a slab", "program": "dft", "known_error": "In our r²SCAN tests, work functions were 0.2 eV too low on average and up to 0.7 (37 faces of 16 crystals), and five elements' mean surface energies within 21% of measurement; compounds' are untested."}, "notes": ["The surface stress is rough: in our test on one face of a metal, it went from 0.8 to 1.9 N/m with the mesh and the thickness.", "The cut breaks 16.9 Ca–As (3.00 to 3.04 Å) bonds per nm², for the two new faces together.", "The slab's two sides differ, so its energy and stress are their means, and any pair of numbers is in the order of the terminations.", "The slab is bare and stoichiometric. A learned potential (PET-OMat) chose its cut and starting positions, from which r²SCAN+rVV10 relaxed it, with its middle held. A reconstruction may have been missed, and no other thickness was tried."], "caution": "The crystal's structure or ground state is in some doubt; see the notes after the results.", "structure": {"cell": {"a": 7.831, "c": 5.884}, "sites": [["Ca", "3f", 0.3156, 0, 0], ["Ca", "3g", 0.6496, 0, 0.5], ["As", "2e", 0, 0, 0.2879], ["As", "4h", "1/3", "2/3", 0.2171]], "relaxed_in": "r²SCAN+rVV10", "starting_structure": "a measured one from the Crystallography Open Database", "slab": {"atoms": 24, "thickness_A": 11.8, "surface_cell": {"a": 7.83, "b": 7.83, "gamma": 120.0}}}, "values": {"mean_surface_energy_J_per_m2": 1.07, "work_function_eV": [3.19, 4.51], "mean_tensile_surface_stress_averaged_over_directions_N_per_m": -0.1, "outer_atoms_move_out_from_slab_middle_A": [{"As": -0.07}, {"As": -0.23}]}, "ground_state": {"method": "r²SCAN+rVV10", "program": "dft", "energy_above_hull_meV_per_atom": 0, "magnetic_order": "none"}, "notes_on_the_results": {"notes": ["Another cut of this face gives 1.05 J/m², as the mean of its two sides.", "The remaining notes are on the crystal's structure and ground state.", "Learned potentials relaxed some other structures of this formula and put them higher, and DFT didn't calculate them, so one may still be lower.", "In r²SCAN+rVV10, a gap as narrow as this crystal's is often half the real one, or less."]}, "run_times": {"this_property": ["The learned potential PET-OMat, first guess at the structure, which DFT may not use (12 atoms): 9 s on 4 vCPUs (Intel Xeon).", "The learned potential PET-OMat, screening and relaxations of candidate slabs, 3 runs (at most 128 atoms): from 36 s (1 face) to 3.8 min (13 faces) on 16 vCPUs, summing to 6.5 min.", "r²SCAN+rVV10 relaxation in a fixed cell, 4 runs (cell with vacuum): from 25 s (24 atoms, 25 k-points, 5 steps) to 99 s (48 atoms, 15 k-points, 6 steps) on 16 vCPUs (AMD EPYC), summing to 3.6 min.", "r²SCAN+rVV10 single point, 8 runs: from 17 s (12 atoms, 588 k-points) to 1.8 min (48 atoms, 28 k-points, cell with vacuum) on 16 vCPUs (AMD EPYC), summing to 6.8 min.", "r²SCAN+rVV10 single point with band energies, 2 runs (cell with vacuum): 88 s (36 atoms, 40 k-points, bands at 18 k-points) and 2.4 min (48 atoms, 28 k-points, bands at 14 k-points) on 16 vCPUs (AMD EPYC).", "Together these used 5.6 vCPU-hours.", "These runs were for 4 cuts of its faces together."]}}